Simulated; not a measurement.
{"formula": "V3OF11", "space_group": "Pc", "property": "band gap and magnetic moments under pressure", "method": {"name": "r²SCAN+U+rVV10 (U = 1 eV on V), from cells of slightly less and more volume with the shape and atoms relaxed, at 0 K", "program": "dft", "known_error": "In our tests of r²SCAN on nine mostly stiff crystals without moments, the gap's dE/d ln V was on average 1.0 eV from the measured one and its dE/dP 7 meV per GPa, though a soft crystal's error per GPa can be many times that, and those tests say nothing of a magnet's slopes."}, "notes": ["Its molecules, chains or layers are only weakly bound to one another, so the modulus, and any slope per GPa, is rough.", "The remaining notes are on the crystal's structure and ground state.", "In our tests on five chlorides and bromides, the gap in r²SCAN with a U was up to 1.5 eV too narrow. We have tested no fluoride, whose gap may be several eV too narrow.", "r²SCAN+U+rVV10 can choose the wrong magnetic order, or give one to a crystal that really has none.", "A U can give moments to a compound with one d electron that really has none, as it does the metal SrVO₃, and VO₂, whose ions really pair."], "structure": {"cell": {"a": 13.87, "b": 4.945, "c": 5.35, "beta": 98.39}, "sites": [["V", "2a", 0, 0.2336, 0], ["V", "2a", 0.3307, 0.2502, 0.5925], ["V", "2a", 0.6643, 0.25, 0.2593], ["O", "2a", 0.0308, 0.0612, 0.2543], ["F", "2a", 0.1101, 0.3669, 0.9379], ["F", "2a", 0.2131, 0.1273, 0.5716], ["F", "2a", 0.2955, 0.4397, 0.2774], ["F", "2a", 0.3654, 0.0604, 0.9069], ["F", "2a", 0.448, 0.3742, 0.6117], ["F", "2a", 0.5467, 0.1265, 0.2379], ["F", "2a", 0.6296, 0.4397, 0.944], ["F", "2a", 0.699, 0.0607, 0.5737], ["F", "2a", 0.7818, 0.372, 0.2781], ["F", "2a", 0.8819, 0.1265, 0.8973], ["F", "2a", 0.9608, 0.4548, 0.6182]], "relaxed_in": "r²SCAN+U+rVV10 (U = 1 eV on V)", "starting_structure": "a calculated one from the Materials Project"}, "values": {"gap_slope_with_pressure_meV_per_GPa": -59.7, "gap_slope_with_log_volume_eV": 1.48, "least_direct_gap_slope_with_log_volume_eV": 1.2, "log_moment_slope_with_log_volume": 0.03, "hydrostatic_bulk_modulus_GPa": 24.8}, "ground_state": {"method": "r²SCAN+U+rVV10", "program": "dft", "energy_above_hull_meV_per_atom": 2, "band_gap_eV": 1.98, "magnetic_order": "antiferromagnetic"}, "notes_on_the_results": {"notes": ["With 2% less and more volume (steps of 0.02 in ln V), and the shape and atoms relaxed, in the same magnetic order, the pressure changes by +0.54 and −0.45 GPa, which is a bulk modulus of 24.8 GPa. Each 1% of volume changes a by 0.53%, b by 0.39% and c by 0.10%, and the angles too.", "The r²SCAN+U+rVV10 gap changes by −32 meV when squeezed and by +27 meV when stretched, so dE/d ln V is 1.48 eV and dE/dP is −59.7 meV per GPa.", "The least direct gap changes by −26 meV when squeezed and by +22 meV when stretched, so its dE/d ln V is 1.20 eV and its dE/dP is −48.6 meV per GPa.", "The integral of the spin density's size, which is 0.16 μB per atom, changes by −0.06% when squeezed and by +0.05% when stretched, so d ln m/d ln V is 0.03."]}, "run_times": {"this_property": ["r²SCAN+U+rVV10 relaxation in a fixed cell, 9 runs (30 atoms, 112 k-points, spin-polarised): from 1.7 min (2 steps) to 4.4 min (6 steps) on 16 vCPUs (AMD EPYC), summing to 27 min.", "r²SCAN+U+rVV10 single point with band energies, 3 runs (30 atoms, 112 k-points, spin-polarised): from 71 s (bands at 57 k-points) to 83 s (bands at 70 k-points) on 16 vCPUs (AMD EPYC), summing to 3.9 min.", "Together these used 8.3 vCPU-hours."]}}